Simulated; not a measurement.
{"material": "amorphous In₅₉Al₃₃Si₈ oxide", "nominal_atomic_percent": {"Al": 12.99, "In": 23.23, "O": 60.63, "Si": 3.15}, "how_its_cells_were_made": "The learned potential PET-MAD-S 1.6 cooled 6 melts of about 99 atoms (starting temperature 3400 to 3600 K) at 74 to 80 K/ps, with its pressure corrected to DFT's, to 45% of their starting temperature, and then to 300 K in a few ps. VASP, in r²SCAN+rVV10 without spin, then relaxed each glass's atoms and volume at 0 K. Springs kept the hot anions from pairing. So fast a quench leaves more disorder than a real glass has, and the composition may really crystallise or unmix.", "cell": "Number 1 of 6. One cell's values scatter about the glass's.", "atoms_in_the_cell": {"Al": 13, "In": 23, "O": 60, "Si": 3}, "structure": {"method": "A learned potential's quench, last relaxed in r²SCAN+rVV10 by our DFT code.", "cubic_cell_side_angstrom": 10.708, "positions_angstrom": {"Al": [[3.51, 0.03, 2.01], [4.52, 5.63, 4.0], [4.13, 2.69, 6.53], [4.81, 6.02, 7.0], [10.0, 3.78, 4.11], [6.18, 4.16, 8.51], [4.17, 2.46, 10.52], [4.23, 9.15, 6.62], [1.03, 0.56, 3.72], [2.32, 3.46, 3.77], [5.07, 2.79, 2.79], [7.3, 6.58, 9.3], [8.41, 3.91, 0.36]], "In": [[1.31, 2.64, 6.51], [1.2, 9.61, 7.0], [9.9, 1.54, 9.34], [2.18, 7.35, 9.71], [10.24, 5.18, 8.65], [2.61, 4.37, 8.96], [5.13, 5.26, 0.57], [8.56, 9.31, 3.65], [7.08, 8.62, 6.61], [7.51, 5.97, 3.21], [9.62, 8.61, 8.71], [4.19, 10.31, 9.54], [0.88, 2.89, 1.14], [6.63, 1.08, 7.82], [6.94, 3.5, 5.61], [5.99, 8.26, 1.43], [9.75, 6.96, 0.99], [5.83, 0.45, 4.33], [8.45, 1.71, 2.84], [3.14, 8.59, 3.87], [1.85, 6.43, 6.4], [9.51, 0.73, 5.91], [6.91, 0.65, 0.22]], "O": [[1.0, 0.58, 5.53], [2.16, 9.29, 10.61], [7.25, 10.66, 2.52], [6.23, 5.25, 4.72], [5.64, 10.01, 7.53], [3.35, 6.32, 8.17], [8.15, 0.46, 9.18], [1.08, 5.6, 9.99], [5.57, 1.75, 6.04], [3.02, 2.64, 5.22], [6.17, 6.91, 10.62], [5.05, 4.12, 6.99], [8.9, 2.56, 4.91], [2.06, 10.11, 2.92], [9.94, 3.13, 2.48], [2.55, 8.42, 5.87], [4.02, 4.04, 3.38], [7.25, 4.57, 9.93], [9.08, 6.57, 9.77], [9.76, 9.56, 6.77], [5.86, 9.67, 10.63], [7.97, 2.26, 0.85], [6.3, 5.88, 8.03], [2.98, 2.45, 7.86], [3.21, 6.26, 0.68], [9.13, 5.28, 4.42], [1.16, 4.62, 7.4], [7.65, 8.18, 8.5], [9.94, 0.18, 3.61], [1.68, 1.99, 2.92], [10.21, 8.95, 0.08], [0.33, 0.81, 0.47], [4.47, 9.81, 4.99], [4.37, 9.19, 2.25], [4.66, 4.06, 9.56], [0.89, 7.07, 1.81], [3.03, 6.59, 3.27], [7.6, 10.37, 5.31], [9.95, 3.51, 10.16], [9.14, 5.91, 7.01], [10.22, 2.08, 7.38], [4.44, 1.19, 2.96], [6.61, 2.58, 3.63], [5.24, 7.68, 6.44], [0.86, 3.87, 4.78], [8.55, 5.23, 1.54], [2.48, 3.07, 10.58], [7.35, 3.05, 7.65], [3.13, 9.65, 7.96], [0.22, 7.02, 5.26], [0.79, 7.74, 8.11], [3.69, 5.78, 5.57], [0.43, 10.45, 8.92], [8.09, 7.86, 2.23], [5.4, 1.49, 9.51], [8.3, 7.61, 5.06], [5.54, 6.33, 2.52], [5.19, 3.19, 1.12], [1.73, 4.56, 2.31], [3.61, 0.81, 0.46]], "Si": [[2.16, 6.09, 1.96], [0.71, 10.05, 10.51], [9.46, 6.48, 5.55]]}}, "density": {"method": "The volume that VASP's r²SCAN+rVV10 gave after the learned potential's quench.", "known_error": "It was 4% from the measured density (root mean square) in 45 oxide glasses and dense films.", "g_per_cm3": 5.46}, "thermal_conductivity": {"method": "Calculated by the harmonic theory of Allen and Feldman, in r²SCAN+rVV10 without spin, by our plane-wave PAW DFT code. That relaxed the cell's atoms again at its volume, to 0.003 eV/Å, and found its force constants by perturbation theory, at 500 eV and Γ. They were interpolated to 4×4×4 wavevectors, with the long-ranged forces of the Born charges. A mode's diffusivity sums its couplings to the others by the heat flux, and we gave that sum's delta function a Gaussian's standard deviation of 1.2 meV, which is four spacings of the lower half of the modes. The modes have Bose–Einstein statistics, and the structure is frozen at every temperature. Anharmonicity, the long free paths of sound waves, any electrons' heat and a film's interfaces are left out.", "known_error": "It usually reads low, and it failed its check on films. For about 55 bulk oxide glasses at room temperature, it gave a median 0.8 of the measured value, and 0.65 to 1.1 for eight in ten. About a quarter of those were measured as diffusivities, which we multiplied by our own heat capacities. For 19 oxide and nitride films the median was 0.8 too, but that range was 0.5 to 1.6, and it predicted the changes between one laboratory's films no better than assuming none. In–Zn and In–Ga–Zn oxides read 0.45 to 0.75, and no oxide of Hf or Zr could be checked. Other temperatures are nearly unchecked, and the cold values can be much lower still, as Si₃N₄'s was at 100 K.", "at_300_k_w_per_m_k": 0.757, "along_x_y_and_z_at_300_k_w_per_m_k": [0.761, 0.737, 0.772], "by_temperature_w_per_m_k": {"100 K": 0.38, "150 K": 0.523, "200 K": 0.628, "250 K": 0.703, "300 K": 0.757, "400 K": 0.824, "500 K": 0.861, "600 K": 0.884}}, "dielectric_response": {"method": "Perturbation theory in r²SCAN+rVV10 by our DFT code, on a shifted 2×2×2 mesh, with the ions' part from the harmonic modes at Γ. One soft mode can dominate that part in a cell.", "known_error": "These weren't themselves checked against measurements. In 356 oxide cells both constants were a median 2% above those of a method in VASP, whose static constant erred by about 25% against measured oxides. That one was 1.6 to 1.8 times too high for five of nine films with much La or Zr, and only 0.4 to 0.6 of the four highest measured constants, those of Nb₂O₅, SrTa₂O₆, LaLuO₃ and a bismuth borate.", "electronic_dielectric_constant": 3.69, "static_dielectric_constant": 13.2, "mean_born_charges_e": {"Al": 2.85, "In": 3.17, "O": -1.99, "Si": 3.24}}, "run_times": ["r²SCAN+rVV10 relaxation, perturbation theory with a field and Allen–Feldman sums in our DFT code (99 atoms): 600 s on 16 vCPUs (AMD EPYC)."]}